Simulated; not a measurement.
{"formula": "C12H9AuCl3N3", "space_group": "P-1", "property": "Mössbauer parameters", "of": {"nucleus": "197Au"}, "method": {"name": "r²SCAN+rVV10", "program": "dft", "known_error": "Those of linear gold(I) were 11 to 38% too small, and those of square-planar gold(III) up to 1.9 mm/s off, most of all where the measured one is near zero."}, "notes": ["Spin–orbit coupling is left out, which can move the gradients at and beside Au. In our tests it moved some heavy elements' by next to nothing, and Bi's in Bi₂Se₃ by over half."], "caution": "The crystal's structure or ground state is in some doubt; see the notes after the results.", "structure": {"cell": {"a": 7.762, "b": 9.791, "c": 9.793, "alpha": 112.44, "beta": 96.3, "gamma": 99.56}, "sites": [["Au", "2i", 0.1956, 0.1913, 0.1516], ["C", "2i", 0.0865, 0.7595, 0.3852], ["C", "2i", 0.1191, 0.7086, 0.4975], ["C", "2i", 0.1228, 0.6813, 0.2436], ["C", "2i", 0.1857, 0.5788, 0.4635], ["C", "2i", 0.1887, 0.5531, 0.2233], ["C", "2i", 0.2428, 0.3198, 0.0377], ["C", "2i", 0.2729, 0.5213, 0.9765], ["C", "2i", 0.3148, 0.4052, 0.8621], ["C", "2i", 0.3275, 0.1436, 0.8135], ["C", "2i", 0.3732, 0.3886, 0.7264], ["C", "2i", 0.3831, 0.1298, 0.6835], ["C", "2i", 0.4066, 0.2532, 0.6388], ["N", "2i", 0.2205, 0.5019, 0.3285], ["N", "2i", 0.2304, 0.4661, 0.0817], ["N", "2i", 0.2938, 0.2808, 0.903], ["H", "2i", 0.0322, 0.8591, 0.407], ["H", "2i", 0.0923, 0.7674, 0.6087], ["H", "2i", 0.1004, 0.7203, 0.1547], ["H", "2i", 0.2122, 0.5343, 0.5474], ["H", "2i", 0.2739, 0.6361, 0.991], ["H", "2i", 0.3076, 0.0553, 0.8547], ["H", "2i", 0.3958, 0.4863, 0.6987], ["H", "2i", 0.4109, 0.0225, 0.6148], ["H", "2i", 0.4515, 0.2384, 0.5342], ["Cl", "2i", 0.104, 0.8111, 0.8959], ["Cl", "2i", 0.1419, 0.0496, 0.2929], ["Cl", "2i", 0.5046, 0.8053, 0.8101]], "relaxed_in": "r²SCAN+rVV10", "starting_structure": "a measured one from the Crystallography Open Database"}, "values": {"sites": {"Au": {"isomer_shift_mm_per_s": null, "quadrupole_splitting_mm_per_s": -1.86, "Vzz_1e21_V_per_m2": -17.6, "asymmetry": 0.05, "Vzz_axis": "towards a neighbouring C"}}}, "ground_state": {"method": "r²SCAN+rVV10", "program": "dft", "energy_above_hull_meV_per_atom": 302, "magnetic_order": "none"}, "notes_on_the_results": {"notes": ["The parameters are for atoms at rest. Velocities are for the γ ray of 77.3 keV. The splitting has the sign of eQVzz, for the ground level's tabulated quadrupole moment Q of +547 mb (Stone, IAEA, INDC(NDS)-0833, 2021).", "At Au the isomer shift comes out as +1.53 mm/s.", "By Löwdin's projections in the DFT code, Au's d orbitals hold 9.19 electrons, and dxy + dx²−y² − (dxz + dyz)/2 − dz² is +0.37, with z along the axis of Vzz. These counts move charge from anions to cations, so they compare only between sites with like neighbours, and to about 0.03 electron. A positive imbalance makes Vzz more positive, but uneven p orbitals, which aren't counted, often outweigh it.", "The isomer shift is against a source in Pt, from the density at the nucleus by a straight line that is fitted to the measured shifts of 12 sites. It misses those by nearly a fifth of their range, so the shift isn't given as a value.", "The remaining notes are on the crystal's structure and ground state.", "Its volume ends 5% smaller than in the measured structure from which it began. The calculation leaves out thermal and zero-point expansion.", "In our tests on crystals of molecules, so narrow a gap in r²SCAN+rVV10 was typically 25 to 40% narrower than HSE06's."]}, "run_times": {"this_property": ["r²SCAN+rVV10 single point with electric field gradients (56 atoms, 80 k-points): 61 s on 4 vCPUs (Intel Xeon).", "r²SCAN+rVV10 single point (56 atoms, 80 k-points): 51 s on 16 vCPUs (AMD EPYC).", "Together these used 18 vCPU-minutes."]}}